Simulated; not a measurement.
{"what": "The least recoil energy that knocks Si off a surface, as in sputtering and in the ion step of plasma atomic layer etching", "surface": "bare β-Si₃N₄(10-10), then modified (2 N replaced by 3 O: 4 in the cell, or 3.0 per nm²)", "kick": "It's given to the Si atom, along the outward normal.", "series": "Other records change the material, its ending, the modifier, its coverage, the kicked atoms or the angle.", "method": "Born–Oppenheimer molecular dynamics in plane-wave PAW DFT, with r²SCAN in VASP, a cutoff of 400 eV and no dipole correction. It has Γ alone, Gaussian smearing of 0.08 eV, whose free energy it follows, and the PAW files H, N, O and Si.", "search": "The kicked atoms are given one common velocity, and the rest start still, at 0 K. Velocity Verlet moves them on VASP's forces, with no thermostat and a time step that keeps each move under about 0.1 Å. As bonds stretch, the electrons are solved again from spin-polarised starts, and a lower state is taken. A trial near the threshold then goes back to about where that state became the lower. The energy that it still gains is added to the outward motion of the kicked atoms and their ligands. A trial ends once the leading atom has turned back, or has come clear, with whatever it carries, by 2.5 Å more than the covalent radii's sum and at least 4 Å, or by 0.8 Å less once it's over the whole slab and pulled by under 0.2 eV/Å. One that does neither in 1.6 ps or 700 steps, or that nears the slab's next image, counts as not leaving. One that is clear counts as leaving if it has energy to spare. That is its kinetic energy along the normal, less the binding that remains and the numerical drift of the total energy, of which a hot molecule, or one with atoms that weren't kicked, is charged only its rise's share. The binding comes from the slab and the fragment calculated apart, each neutral and as it stands. Kicks are tried until one that takes it off and one that doesn't lie within 6%. That assumes that a stronger kick never does less, which can fail where the atom runs into others or can take them with it. Where that seemed likely, a weaker kick was tried too.", "limits": "This is one site and one direction, and counts only the first flight. What leaves is taken to be neutral, and the electrons stay in their lowest state that was found. Their total spin is free to change, which a real flight may be too quick for, and would then cost more. There are no vibrations, which would spread the threshold, and no spin–orbit coupling, which would lower it for a heavy open-shell atom. It isn't the ion energy at which sputtering begins, since an ion passes on only part of its energy, and that has to be turned outwards.", "check_against_measurements": "Three thresholds in r²SCAN were checked against electron-beam damage. A threshold's largest part is the energy to free an atom, which was checked by 24 elements' cohesive energies, without zero-point or spin–orbit terms. In r²SCAN those are a mean of 0.36 eV (6%) off, and the differences between elements 0.51 eV (25%), of which 94% have the right sign. The three thresholds meet the marks that were set beforehand, and those differences miss theirs, of 20%. Neither check has a surface of this sort, so it's unchecked.", "slab": "H₁₂N₄₀O₁₂Si₃₆, over 132 Å². The slab was cut from the bulk crystal, with six planes of Si. Its lowest layers are held at the bulk's places, and their cut bonds are capped with H. Its top was annealed with the learned potential PET-MAD-S 1.6, and r²SCAN+rVV10 then chose among several forms. Of the surface before its modification: This is the cleaved face, on which half of the threefold Si atoms have sunk towards a fourth N. It has states in the gap. The modified layer is the lowest, in r²SCAN+rVV10 in our DFT code, of those that learned potentials proposed after 14,055 trial structures. A plasma leaves a layer that is less ordered, and often thicker. Its lattice is r²SCAN+rVV10's, from our DFT code. Its free atoms were relaxed in r²SCAN in VASP, to a largest force of 0.04 eV/Å.", "threshold_in_r²SCAN": {"eV": 20.9, "between_eV": [20.3, 21.42], "found": "as the middle of those two kicks, to within 2.7%", "the_Si_leaves_just_above_it_as": "Si", "ratio_to_the_frozen_removal_energy": 1.23}, "the_kicked_atoms": {"about": "In r²SCAN, before the kick. Bonds are judged by distance, up to 1.25 times the covalent radii's sum, but none is counted between a compound's cations, and only one for an H on a non-metal. Bader's charges scatter by about 0.1 e between like atoms.", "kicked_mass_Da": 28.1, "depth_of_the_Si_under_the_highest_atom_Å": 0.88, "bonds_to_the_rest_Å": {"Si–N": [1.74, 1.83], "Si–O": [1.67, 1.68]}, "in_the_way": "Going straight, a kicked Si would pass 1.43 Å from O 88. They're 1.68 Å apart at rest, and their covalent radii sum to 1.77. So it probably has to squeeze past, and the threshold may not be a measure of its bonds alone.", "Bader_charges_e": {"the_kicked_Si": 3.09, "mean_of_the_atoms_that_hold_it": {"N": -2.27, "O": -1.58}}, "the_slab's_gap_on_these_k_points_eV": 3.65}, "frozen_removal_energy": {"about": "The energy to take the kicked atoms far away with every atom frozen, theirs and the slab's, as single points on the r²SCAN structure. The slab and the free atoms are each neutral, and each the lowest that a few starting spins led to. The other methods start from r²SCAN's electronic states, and only rVV10 has long-range dispersion. Nothing relaxes, so it's more than a desorption energy.", "eV": {"r²SCAN": 17.02, "r²SCAN+rVV10": 17.18, "PBEsol": 17.46, "RPBE": 15.84, "HSE06": 17.21}, "the_methods": "agree that it costs energy", "spread_eV": 1.63, "spread_%_of_r²SCAN's": 9.6, "moments_in_r²SCAN_μB": {"free Si": 2, "the slab that is left": 0.0}}, "trials_in_r²SCAN": [{"kick_eV": 20.3, "outcome": "the Si turned back", "after_fs": 116, "steps_calculated": 72, "highest_rise_Å": 4.68, "gained_by_changes_of_spin_state_eV": 0.08, "drift_of_the_total_energy_%_of_the_kick": 0.5}, {"kick_eV": 21.42, "outcome": "Si leaves", "after_fs": 104, "steps_calculated": 72, "highest_rise_Å": 5.7, "kinetic_energy_along_the_normal_eV": 0.99, "binding_that_remains_eV": 0.31, "spare_eV": 0.61, "gained_by_changes_of_spin_state_eV": 0.09, "drift_of_the_total_energy_%_of_the_kick": 0.4}, {"kick_eV": 24.13, "outcome": "Si leaves", "after_fs": 73, "steps_calculated": 69, "highest_rise_Å": 5.76, "kinetic_energy_along_the_normal_eV": 4.62, "binding_that_remains_eV": 0.46, "spare_eV": 4.09, "gained_by_changes_of_spin_state_eV": 0.1, "drift_of_the_total_energy_%_of_the_kick": 0.3}], "the_slowest_flight_that_left": {"about": "In r²SCAN, after the kick of 21.42 eV. The rise, the kinetic energy and the pull are along the normal, for the centre of mass of the kicked atoms with any ligands that hung on them, less any that have broken away. Their moment is that within the PAW spheres, which hold only part of it.", "columns": ["fs", "rise_Å", "kinetic_energy_eV", "the_cell's_potential_energy_eV", "pull_back_eV_per_Å", "moment_μB"], "rows": [[4.55, 0.54, 18.23, 3.08, 9.68, 0.0], [9.68, 1.07, 14.18, 6.05, 1.8, 0.23], [14.29, 1.52, 13.03, 6.95, 4.01, 0.25], [20.15, 2.05, 11.41, 8.76, 3.74, 0.01], [26.53, 2.59, 8.82, 11.07, 5.53, 0.02], [32.64, 3.03, 6.38, 12.89, 5.35, 0.08], [41.48, 3.55, 4.06, 14.16, 3.5, 0.26], [52.23, 4.06, 2.65, 15.76, 2.17, 0.35], [64.78, 4.54, 1.82, 16.91, 1.26, 0.41], [81.27, 5.07, 1.26, 17.06, 0.79, 0.47], [99.15, 5.57, 1.03, 17.14, 0.24, 0.52]], "hardest_pull_eV_per_Å": 9.72, "at_a_rise_of_Å": 0.63, "as_Si_comes_clear": {"angle_from_the_normal_deg": 40, "kinetic_energy_of_its_sideways_motion_eV": 0.7, "kinetic_energy_of_the_slab_eV": 2.61, "largest_move_of_an_atom_of_the_slab_Å": 1.83}}, "least_energy_of_a_particle_that_could_give_the_kick": {"about": "By the kinematics of one elastic head-on collision, from the r²SCAN threshold. They hold only for one direct hit from behind the atom, as by an electron that has crossed a thin foil, and aren't thresholds for a plasma's ions.", "an_ion_eV": {"He": 47.8, "Ne": 21.4, "Ar": 21.5, "Kr": 27.7, "Xe": 35.9}, "an_electron_keV": 220.0}, "tests_of_the_method": {"The frozen removal energy in r²SCAN on a shifted 2×2 mesh": {"eV": 17.02, "difference_eV": 0.0, "difference_%": 0.0}}, "structure": {"about": "In Å, with atoms counted from 0.", "cell": [[11.558, 0.0, 0.0], [-1.572, 11.451, 0.0], [0.0, 0.0, 22.2]], "symbols": ["Si", "Si", "Si", "Si", "Si", "Si", "N", "N", "N", "N", "N", "N", "N", "N", "N", "N", "N", "N", "N", "N", "N", "N", "N", "N", "Si", "Si", "Si", "Si", "Si", "Si", "Si", "Si", "Si", "Si", "Si", "Si", "H", "H", "H", "H", "H", "H", "H", "H", "H", "H", "H", "H", "N", "N", "N", "N", "N", "N", "N", "N", "N", "N", "Si", "Si", "Si", "Si", "Si", "Si", "Si", "Si", "Si", "Si", "Si", "Si", "N", "N", "N", "N", "N", "N", "N", "N", "Si", "Si", "Si", "Si", "Si", "Si", "O", "O", "O", "N", "O", "N", "N", "O", "O", "O", "N", "O", "O", "O", "O", "O"], "positions": [[8.683, 2.225, 3.477], [10.872, 0.317, 3.477], [6.495, 4.134, 3.477], [-0.071, 9.859, 3.477], [2.118, 7.951, 3.477], [4.306, 6.042, 3.477], [5.232, 0.477, 3.956], [5.848, 10.02, 3.956], [3.044, 2.386, 3.956], [8.037, 8.111, 3.956], [10.225, 6.203, 3.956], [0.855, 4.294, 3.956], [7.058, 2.571, 3.975], [9.247, 0.663, 3.975], [4.87, 4.48, 3.975], [9.863, 10.205, 3.975], [0.493, 8.297, 3.975], [2.681, 6.388, 3.975], [3.159, 9.145, 4.179], [5.348, 7.237, 4.179], [0.971, 11.054, 4.179], [7.536, 5.328, 4.179], [9.725, 3.42, 4.179], [0.355, 1.511, 4.179], [2.614, 10.729, 4.629], [4.802, 8.82, 4.629], [1.998, 1.186, 4.629], [6.991, 6.912, 4.629], [9.18, 5.004, 4.629], [-0.19, 3.095, 4.629], [6.138, 1.516, 4.997], [6.754, 11.059, 4.997], [3.95, 3.425, 4.997], [8.943, 9.15, 4.997], [-0.427, 7.242, 4.997], [1.761, 5.333, 4.997], [4.838, 0.961, 3.159], [5.454, 10.504, 3.159], [2.649, 2.87, 3.159], [7.642, 8.595, 3.159], [9.831, 6.686, 3.159], [0.461, 4.778, 3.159], [8.768, 2.326, 2.0], [10.956, 0.417, 2.0], [6.58, 4.234, 2.0], [0.014, 9.96, 2.0], [2.203, 8.051, 2.0], [4.391, 6.142, 2.0], [7.242, 0.597, 5.961], [7.864, 10.145, 5.976], [5.066, 2.508, 5.951], [10.056, 8.242, 5.954], [0.683, 6.327, 5.966], [2.872, 4.419, 5.947], [2.702, 10.867, 6.348], [4.967, 8.867, 6.354], [2.269, 1.309, 6.311], [0.037, 3.254, 6.295], [3.838, 9.881, 7.183], [5.963, 7.885, 7.399], [3.177, 0.286, 7.374], [8.199, 5.964, 7.328], [10.479, 4.088, 7.289], [1.134, 2.273, 7.149], [7.227, 0.655, 7.709], [7.839, 10.193, 7.729], [5.036, 2.53, 7.683], [10.072, 8.291, 7.698], [0.69, 6.358, 7.712], [2.904, 4.477, 7.681], [6.617, 2.171, 8.262], [8.82, 0.302, 8.274], [4.5, 4.114, 8.163], [9.474, 9.843, 8.262], [0.11, 7.918, 8.239], [2.311, 5.991, 8.243], [2.823, 8.768, 7.889], [0.62, 10.686, 8.55], [1.344, 9.008, 8.781], [3.231, 7.351, 8.8], [-1.169, 11.226, 8.73], [5.668, 5.173, 8.891], [7.32, 3.367, 9.318], [9.648, 1.551, 9.163], [8.498, 2.44, 10.056], [-0.307, 5.175, 8.23], [1.899, 3.262, 8.197], [9.297, 4.992, 6.381], [6.109, 4.133, 10.198], [4.992, 6.861, 8.613], [7.026, 6.9, 6.412], [4.041, 1.354, 8.259], [2.153, 8.037, 9.976], [10.915, 0.653, 9.835], [7.328, 4.923, 8.361], [0.286, 1.021, 7.715], [-1.578, 2.883, 8.251], [6.864, 8.974, 8.244], [9.072, 7.085, 8.171], [6.239, -0.571, 8.181]], "held_atoms": [0, 1, 2, 3, 4, 5, 6, 7, 8, 9, 10, 11, 12, 13, 14, 15, 16, 17, 18, 19, 20, 21, 22, 23, 24, 25, 26, 27, 28, 29, 30, 31, 32, 33, 34, 35, 36, 37, 38, 39, 40, 41, 42, 43, 44, 45, 46, 47], "kicked_atoms": [82], "direction_of_the_kick": [0, 0, 1], "moves_of_over_0.2_Å_by_the_end_of_the_trial_at_21.42_eV": {"N 57": [-0.28, -0.16, 0.1], "Si 62": [-0.26, -0.21, 0.34], "N 71": [0.0, -0.1, 0.31], "N 72": [0.0, 0.08, 0.31], "Si 81": [-0.24, 0.47, 0.07], "Si 82": [1.02, -1.04, 5.71], "Si 83": [0.15, -0.28, 0.49], "O 84": [0.85, -1.07, 1.13], "N 87": [-0.23, -0.16, 0.17], "O 88": [-0.54, 1.66, 0.54], "N 89": [-0.2, 0.34, -0.1], "O 93": [0.37, -0.2, 0.28], "N 94": [-0.3, 0.54, 0.18], "O 95": [-0.03, 0.05, 0.21], "O 96": [-0.13, -0.03, 0.74]}}, "run_times": ["r²SCAN relaxation in VASP (100 atoms): 468 s on 16 vCPUs (Intel Xeon).", "single point in VASP (r²SCAN), 6 runs (99 to 100 atoms): 118 to 2,251 s each on 16 vCPUs (AMD EPYC, Intel Xeon).", "single points of a free atom or molecule in VASP, in several spin states (r²SCAN) (1 atoms): 33 s on 16 vCPUs (AMD EPYC).", "a leg of a r²SCAN trajectory in VASP, 14 runs (100 atoms): 2,077 to 6,332 s each on 16 vCPUs (AMD EPYC).", "single points in VASP (r²SCAN, r²SCAN+rVV10, PBEsol, RPBE), 2 runs (99 to 100 atoms): 192 to 593 s each on 16 vCPUs (AMD EPYC).", "single points of a free atom or molecule in VASP, in several spin states (r²SCAN, r²SCAN+rVV10, PBEsol, RPBE) (1 atoms): 51 s on 16 vCPUs (AMD EPYC).", "r²SCAN single point in VASP, with Bader's charges by critic2 (100 atoms): 153 s on 16 vCPUs (AMD EPYC).", "single points in VASP (r²SCAN, HSE06), 2 runs (99 to 100 atoms): 342 to 864 s each on 16 vCPUs (AMD EPYC).", "single points of a free atom or molecule in VASP, in several spin states (r²SCAN, HSE06) (1 atoms): 46 s on 16 vCPUs (AMD EPYC)."]}